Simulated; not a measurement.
{"material": "amorphous Si₅₄Ca₃₅La₁₁ oxide", "nominal_atomic_percent": {"Ca": 13.49, "La": 4.24, "O": 61.46, "Si": 20.81}, "how_its_cells_were_made": "The learned potential PET-MAD-S 1.6 cooled 6 melts of about 99 atoms (starting temperature 3200 to 4000 K) at 71 to 88 K/ps, with its pressure corrected to DFT's, to 45% of their starting temperature, and then to 300 K in a few ps. VASP, in r²SCAN+rVV10 without spin, then relaxed each glass's atoms and volume at 0 K. Springs kept the hot anions from pairing. So fast a quench leaves more disorder than a real glass has, and the composition may really crystallise or unmix.", "cell": "Number 6 of 6. One cell's values scatter about the glass's.", "atoms_in_the_cell": {"Ca": 13, "La": 4, "O": 59, "Si": 20}, "structure": {"method": "A learned potential's quench, last relaxed in r²SCAN+rVV10 by our DFT code.", "cubic_cell_side_angstrom": 11.035, "positions_angstrom": {"Ca": [[5.91, 4.4, 7.49], [4.96, 0.05, 10.04], [6.21, 0.98, 4.32], [8.78, 9.0, 3.4], [10.62, 5.41, 1.32], [2.09, 0.58, 7.99], [8.05, 1.55, 8.1], [5.39, 8.48, 7.81], [11.02, 5.69, 5.35], [9.63, 5.14, 8.94], [8.18, 10.94, 0.01], [10.12, 8.79, 8.52], [3.02, 2.0, 4.85]], "La": [[6.66, 5.92, 4.04], [1.02, 9.84, 1.49], [4.22, 8.77, 3.53], [3.77, 4.27, 1.77]], "O": [[8.8, 11.0, 2.16], [4.47, 0.46, 5.74], [0.59, 0.01, 5.86], [9.72, 6.91, 10.32], [4.28, 1.97, 2.91], [2.71, 10.76, 3.19], [10.8, 7.81, 1.57], [8.79, 10.53, 7.64], [0.14, 4.54, 7.31], [6.04, 4.19, 2.56], [2.91, 4.1, 4.05], [1.86, 5.78, 1.21], [2.38, 7.42, 7.88], [9.45, 1.0, 4.48], [9.78, 9.22, 5.77], [10.06, 9.53, 10.74], [3.97, 8.27, 5.92], [6.57, 6.73, 0.18], [2.35, 6.18, 5.54], [8.36, 8.26, 1.21], [1.28, 8.46, 5.67], [4.18, 6.32, 3.54], [6.27, 7.99, 2.53], [1.87, 2.46, 6.68], [10.63, 3.79, 10.68], [1.75, 2.64, 2.01], [10.27, 2.21, 2.26], [0.05, 9.66, 3.61], [4.05, 6.37, 0.09], [7.61, 8.28, 6.84], [5.23, 10.66, 2.51], [7.44, 10.21, 5.06], [0.76, 2.05, 4.31], [7.45, 5.64, 6.41], [9.76, 6.8, 7.24], [0.55, 2.26, 8.79], [9.4, 1.43, 10.0], [3.16, 0.59, 0.85], [1.86, 7.82, 10.4], [4.12, 1.3, 8.28], [8.79, 7.02, 4.74], [7.69, 3.77, 8.98], [6.33, 9.42, 0.04], [5.63, 4.35, 10.5], [4.85, 5.03, 5.65], [0.17, 4.47, 3.36], [7.83, 3.5, 0.62], [6.56, 1.7, 10.21], [1.14, 9.63, 8.6], [0.82, 1.28, 0.02], [3.07, 3.02, 10.89], [10.28, 2.22, 6.58], [3.71, 9.37, 9.15], [8.48, 4.92, 2.74], [7.75, 2.28, 2.98], [6.26, 2.07, 6.72], [5.45, 6.37, 8.77], [6.05, 10.69, 7.87], [2.84, 8.28, 1.65]], "Si": [[5.43, 5.99, 10.31], [2.3, 8.61, 9.03], [0.48, 2.98, 2.99], [5.2, 0.86, 7.15], [0.21, 9.58, 5.19], [9.76, 8.08, 0.37], [9.09, 1.32, 2.91], [10.73, 2.26, 10.21], [3.9, 0.51, 2.38], [7.55, 3.76, 2.18], [2.56, 7.62, 6.29], [6.92, 3.27, 10.32], [2.62, 7.04, 0.6], [3.58, 5.36, 4.74], [8.26, 9.75, 6.35], [2.2, 1.95, 0.57], [6.73, 8.16, 0.95], [8.44, 6.9, 6.34], [10.78, 1.32, 5.34], [0.55, 3.02, 7.35]]}}, "density": {"method": "The volume that VASP's r²SCAN+rVV10 gave after the learned potential's quench.", "known_error": "It was 4% from the measured density (root mean square) in 45 oxide glasses and dense films.", "g_per_cm3": 3.19}, "thermal_conductivity": {"method": "Calculated by the harmonic theory of Allen and Feldman, in r²SCAN+rVV10 without spin, by our plane-wave PAW DFT code. That relaxed the cell's atoms again at its volume, to 0.003 eV/Å, and found its force constants by perturbation theory, at 500 eV and Γ. They were interpolated to 4×4×4 wavevectors, with the long-ranged forces of the Born charges. A mode's diffusivity sums its couplings to the others by the heat flux, and we gave that sum's delta function a Gaussian's standard deviation of 1.3 meV, which is four spacings of the lower half of the modes. The modes have Bose–Einstein statistics, and the structure is frozen at every temperature. Anharmonicity, the long free paths of sound waves, any electrons' heat and a film's interfaces are left out.", "known_error": "It usually reads low, and it failed its check on films. For about 55 bulk oxide glasses at room temperature, it gave a median 0.8 of the measured value, and 0.65 to 1.1 for eight in ten. About a quarter of those were measured as diffusivities, which we multiplied by our own heat capacities. For 19 oxide and nitride films the median was 0.8 too, but that range was 0.5 to 1.6, and it predicted the changes between one laboratory's films no better than assuming none. In–Zn and In–Ga–Zn oxides read 0.45 to 0.75, and no oxide of Hf or Zr could be checked. Other temperatures are nearly unchecked, and the cold values can be much lower still, as Si₃N₄'s was at 100 K.", "at_300_k_w_per_m_k": 0.763, "along_x_y_and_z_at_300_k_w_per_m_k": [0.728, 0.754, 0.806], "by_temperature_w_per_m_k": {"100 K": 0.437, "150 K": 0.575, "200 K": 0.662, "250 K": 0.721, "300 K": 0.763, "400 K": 0.819, "500 K": 0.853, "600 K": 0.875}}, "dielectric_response": {"method": "Perturbation theory in r²SCAN+rVV10 by our DFT code, on a shifted 2×2×2 mesh, with the ions' part from the harmonic modes at Γ. One soft mode can dominate that part in a cell.", "known_error": "These weren't themselves checked against measurements. In 356 oxide cells both constants were a median 2% above those of a method in VASP, whose static constant erred by about 25% against measured oxides. That one was 1.6 to 1.8 times too high for five of nine films with much La or Zr, and only 0.4 to 0.6 of the four highest measured constants, those of Nb₂O₅, SrTa₂O₆, LaLuO₃ and a bismuth borate.", "electronic_dielectric_constant": 2.76, "static_dielectric_constant": 9.37, "mean_born_charges_e": {"Ca": 2.4, "La": 3.79, "O": -1.82, "Si": 3.06}}, "run_times": ["r²SCAN+rVV10 relaxation, perturbation theory with a field and Allen–Feldman sums in our DFT code (96 atoms): 465 s on 16 vCPUs (AMD EPYC)."]}